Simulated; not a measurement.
{"formula": "V6O13", "space_group": "C2/m", "property": "the elastic constants, and the bulk, shear and Young's moduli, in a hybrid", "method": {"name": "small strains in a hybrid, starting from the crystal as relaxed in HSEsol", "program": "dft", "run_in": "HSEsol", "in_general": "The crystal is strained slightly along each independent direction, in the hybrid that relaxed it and its own magnetic order. Each cell's atoms are relaxed on a coarse k-mesh, and r²SCAN's change of stress on a fine one corrects for that, except in a magnetic or correlated insulator, or where a strain nearly closes r²SCAN's gap. The moduli are Hill's means at 0 K. The DFT code relaxes the crystal and each strained cell's atoms, and gives the stresses. Our own scripts combine them and fit the constants.", "caveats": ["Those differ slightly, which adds to the error of any difference between the runs, and can by itself fail a check."]}, "caution": "Some of these results are doubtful; see the notes after them.", "values": {"bulk_modulus_in_GPa": null, "shear_modulus_in_GPa": null, "Young's_modulus_in_GPa": null}, "structure": {"cell": {"a": 11.802, "b": 3.622, "c": 10.034, "beta": 100.9}, "sites": [["V", "4i", 0.0863, 0, 0.6389], ["V", "4i", 0.1473, 0, 0.0033], ["V", "4i", 0.2145, 0, 0.3645], ["O", "2a", 0, 0, 0], ["O", "4i", 0.0591, 0, 0.4059], ["O", "4i", 0.1135, 0, 0.8025], ["O", "4i", 0.178, 0, 0.1993], ["O", "4i", 0.2464, 0, 0.5896], ["O", "4i", 0.3205, 0, 0.9993], ["O", "4i", 0.3815, 0, 0.3851]], "relaxed_in": "HSEsol", "starting_structure": "a measured one from the Crystallography Open Database"}, "notes_on_the_results": {"notes": ["There are no reliable elastic constants in HSEsol. A strained cell lies 2.3 meV per atom lower than it would if its stress were linear in the strain, so the stresses give no reliable elastic constants. That can happen where a strain lets an open shell's orbitals or spins settle into another state, or where the crystal is near an instability.", "A linear fit to the stresses all the same gives, in GPa, C₁₁ = 335, C₁₂ = 152, C₁₃ = 99.2, C₂₂ = 395, C₂₃ = 110, C₃₃ = 305, C₄₄ = 64.9, C₅₅ = 69.9, C₆₆ = 26.0, C₁₅ = −24.1, C₂₅ = −16.0, C₃₅ = 7.4, C₄₆ = 1.9 (atoms relaxed under strains of about 2%, x along a and y in the plane of a and b). Hill's mean of those gives a bulk modulus of 192 GPa and a shear modulus of 67.2 GPa. These numbers may be far off, and don't count as results."]}, "run_times": {"this_calculation": ["r²SCAN relaxation in a fixed cell for the elastic constants, 9 runs (19 atoms, 1,350 k-points, spin-polarised): from 9.3 min to 33 min (both of those: 8 steps) on 16 vCPUs (AMD EPYC), summing to 2.6 h.", "HSEsol relaxation in a fixed cell for the elastic constants, 9 runs (19 atoms, 24 k-points, spin-polarised): from 5.5 min (6 steps) to 34 min (19 steps) on 16 vCPUs (AMD EPYC), summing to 2.0 h.", "r²SCAN single point for the elastic constants, 17 runs (19 atoms, spin-polarised): from 28 s (24 k-points) to 45 s (36 k-points) on 4 vCPUs (Intel Xeon), summing to 9.4 min.", "r²SCAN single point for the elastic constants, 9 runs (19 atoms, 1,350 k-points, spin-polarised): 96 s to 3.0 min each on 16 vCPUs (AMD EPYC), summing to 20 min.", "HSEsol single point for the elastic constants, 8 runs (19 atoms, 36 k-points, spin-polarised): 1.9 to 7.0 min each on 16 vCPUs (AMD EPYC), summing to 27 min.", "Together these used 88 vCPU-hours."]}}